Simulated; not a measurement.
{"formula": "LaAg5Te4", "space_group": "Immm", "property": "phonon spectrum", "method": {"name": "harmonic phonons by finite displacements in r²SCAN+rVV10", "program": "Our DFT code for the forces and phonopy 4.13 for the interpolation, with our own scripts for the force constants and sums", "known_error": "In our tests of r²SCAN, 11 of 136 crystals with a measured structure had an imaginary mode, and in 7 crystals whose lowest mode was at 20i to 73i cm⁻¹, VASP's lay within 9 cm⁻¹ of it."}, "notes": ["The force constants are from frozen waves at 5 distinct wavevectors, on a superlattice that is at least 9 Å across. The softest waves were calculated again with more k-points.", "The band gap in r²SCAN+rVV10 is too small for Born charges, so the LO–TO splitting is left out near Γ, and the top of each band of modes may be too low. So may the highest frequency, and any gap between the bands may be too wide or not be real.", "The zone's boundary is listed only where a wave doubles the cell.", "The dispersion's lines are in the reciprocal axes of the conventional cell, and run from Γ up to the wave that doubles the primitive cell. A point with * is interpolated, which is least sure for the lowest branches, and can make a real mode imaginary. On a superlattice under 10 Å across, a low mode with * can be off by half or more, as one was in our test of HfVGe. Without the LO–TO splitting, its longitudinal modes may be too low at ζ = 0, and any interpolated point is less sure.", "A negative frequency is an imaginary one.", "Wavevectors q are in the reciprocal axes of the conventional cell.", "The values leave out spin–orbit coupling.", "The remaining notes are on the crystal's structure and ground state.", "The ground state's two gaps alone don't show whether spin–orbit coupling has inverted the bands.", "r²SCAN+rVV10 puts Cu's and Ag's filled d levels too high, so such a compound's gap is typically 0.6 to 1.1 eV too narrow, and can close."], "caution": "Some of these results are doubtful; see the notes after them.", "values": {"has_imaginary_modes": true, "most_imaginary_frequency_cm-1": -23, "most_imaginary_at": "q = (0, 1/2, 1/2)", "highest_frequency_cm-1": 155, "optical_frequencies_at_gamma_cm-1": [20, 21, 23, 26, 37, 46, 57, 59, 65, 68, 76, 78, 80, 81, 84, 86, 106, 112, 114, 115, 122, 130, 134, 135, 136, 142, 143], "frequencies_at_zone_boundary_cm-1": {"q = (0, 1/2, 1/2)": [-23, 16, 16, 21, 25, 38, 40, 44, 52, 56, 62, 62, 74, 75, 76, 80, 83, 83, 98, 104, 106, 111, 113, 126, 128, 135, 139, 142, 143, 155], "q = (1/2, 1/2, 0)": [-22, -10, 25, 28, 30, 35, 45, 48, 48, 55, 58, 60, 71, 75, 84, 87, 87, 92, 104, 108, 121, 121, 123, 133, 134, 140, 140, 142, 147, 148], "q = (1/2, 0, 1/2)": [-18, 7, 14, 20, 31, 35, 39, 43, 58, 60, 62, 68, 70, 72, 77, 84, 88, 100, 101, 107, 110, 119, 122, 136, 138, 140, 142, 146, 148, 152], "q = (0, 0, 1)": [7, 15, 20, 20, 21, 28, 35, 38, 52, 57, 65, 67, 72, 77, 79, 83, 83, 84, 93, 101, 106, 114, 118, 120, 125, 134, 136, 138, 147, 148]}, "dispersion_cm-1": {"(ζ, 0, 0)": {"ζ = 0": [0, 0, 0, 20, 21, 23, 26, 37, 46, 57, 59, 65, 68, 76, 78, 80, 81, 84, 86, 106, 112, 114, 115, 122, 130, 134, 135, 136, 142, 143], "ζ = 1/2*": [-18, -10, 22, 28, 28, 30, 35, 45, 59, 60, 62, 68, 72, 72, 75, 84, 88, 100, 102, 107, 109, 119, 122, 136, 138, 141, 142, 146, 148, 151], "ζ = 1": [7, 15, 20, 20, 21, 28, 35, 38, 52, 57, 65, 67, 72, 77, 79, 83, 83, 84, 93, 101, 106, 114, 118, 120, 125, 134, 136, 138, 147, 148]}, "(0, ζ, 0)": {"ζ = 0": [0, 0, 0, 20, 21, 23, 26, 37, 46, 57, 59, 65, 68, 76, 78, 80, 81, 84, 86, 106, 112, 114, 115, 122, 130, 134, 135, 136, 142, 143], "ζ = 1/2*": [-23, 16, 19, 21, 26, 37, 40, 42, 52, 54, 58, 66, 75, 75, 76, 81, 81, 84, 98, 104, 107, 110, 113, 127, 128, 136, 138, 140, 146, 153], "ζ = 1": [7, 15, 20, 20, 21, 28, 35, 38, 52, 57, 65, 67, 72, 77, 79, 83, 83, 84, 93, 101, 106, 114, 118, 120, 125, 134, 136, 138, 147, 148]}, "(0, 0, ζ)": {"ζ = 0": [0, 0, 0, 20, 21, 23, 26, 37, 46, 57, 59, 65, 68, 76, 78, 80, 81, 84, 86, 106, 112, 114, 115, 122, 130, 134, 135, 136, 142, 143], "ζ = 1/2*": [5, 10, 19, 20, 21, 24, 34, 37, 43, 58, 65, 67, 68, 76, 79, 80, 81, 84, 91, 105, 106, 115, 117, 121, 127, 135, 135, 137, 145, 145], "ζ = 1": [7, 15, 20, 20, 21, 28, 35, 38, 52, 57, 65, 67, 72, 77, 79, 83, 83, 84, 93, 101, 106, 114, 118, 120, 125, 134, 136, 138, 147, 148]}}, "density_of_states": {"bin_width_cm-1": 10, "percent_of_modes": [1, 4, 8, 8, 4, 7, 7, 8, 9, 3, 7, 6, 4, 10, 11, 1], "percent_imaginary": 1.7}, "mean_frequency_cm-1": null, "zero_point_energy_meV_per_atom": null, "vibrational_entropy_J_per_K_mol_atoms": null, "isochoric_heat_capacity_J_per_K_mol_atoms": null}, "structure": {"cell": {"a": 4.549, "b": 8.395, "c": 14.483}, "sites": [["Ag", "2a", 0, 0, 0], ["Ag", "8l", 0, 0.19, 0.3138], ["La", "2d", 0.5, 0, 0.5], ["Te", "4h", 0, 0.2752, 0.5], ["Te", "4j", 0.5, 0, 0.2699]], "relaxed_in": "r²SCAN+rVV10", "starting_structure": "a calculated one from the Alexandria database"}, "ground_state": {"method": "r²SCAN+rVV10", "program": "our DFT code", "energy_above_hull_meV_per_atom": 84, "magnetic_order": "none"}, "notes_on_the_results": {"notes": ["With so small a gap the electrons are smeared by 0.15 eV, as a metal's are, which can put some of them across it.", "There are imaginary modes at 3 of the 5 wavevectors that were calculated. The lowest calculated mode is 23i cm⁻¹ at q = (0, 1/2, 1/2). It has 71% of its kinetic energy on Te and 27% on La, and moves the atoms mostly along a. Te moves furthest. So the crystal would probably distort at 0 K, unless zero-point motion prevents it. Heat can make such a structure stable, which harmonic phonons can't show.", "The sums over the modes don't count as values, since they need every mode to be real. With every imaginary mode, which is 1.7% of all, taken as a real one of the same size, the sums over the zone give a mean frequency of 82 cm⁻¹, a zero-point energy of 15.3 meV per atom, and at 298 K an entropy of 53.1 and a heat capacity of 24.5 J/(K·mol of atoms)."]}, "run_times": {"this_property": ["Our DFT code, r²SCAN+rVV10 single point, 78 runs: from 15 s (10 atoms, 768 k-points) to 4.5 min (20 atoms, 384 k-points) on 16 vCPUs, summing to 2.2 h.", "phonopy, phonon spectrum and thermal properties from given force constants (10 atoms): 2 s on 4 vCPUs (Intel Xeon).", "phonopy, phonon density of states from given force constants (10 atoms): 1 s on 4 vCPUs (Intel Xeon).", "phonopy, phonon dispersion from given force constants (10 atoms): 1 s on 4 vCPUs (Intel Xeon).", "Together these used 35 vCPU-hours."]}}